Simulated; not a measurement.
{"material": "amorphous Si₂₁Ag₁₅Te₅₆Se₈", "nominal_atomic_percent": {"Ag": 15.0, "Se": 8.0, "Si": 21.0, "Te": 56.0}, "how_its_cells_were_made": "The learned potential PET-MAD-S 1.6 cooled 6 melts of about 100 atoms (starting temperature 1300 to 1700 K) at 15 to 19 K/ps, under 1 GPa and with its pressure corrected to DFT's, to 45% of their starting temperature, and then to 300 K in a few ps. VASP, in r²SCAN+rVV10 without spin, then relaxed each glass's atoms and volume at 0 K. The melts were cooled under a load, which was chosen to bring six trial glasses near their measured densities. So fast a quench leaves more disorder than a real glass has, and the composition may really crystallise or unmix.", "cell": "Number 2 of 6. One cell's values scatter about the glass's.", "atoms_in_the_cell": {"Ag": 16, "Se": 8, "Si": 22, "Te": 58}, "structure": {"method": "A learned potential's quench, last relaxed in r²SCAN+rVV10 by our DFT code.", "cubic_cell_side_angstrom": 14.669, "positions_angstrom": {"Ag": [[2.68, 10.26, 4.6], [11.69, 5.34, 6.07], [10.67, 0.18, 12.24], [6.36, 4.54, 7.49], [9.65, 3.91, 4.59], [13.51, 0.39, 12.01], [6.46, 14.65, 4.73], [13.41, 8.64, 10.36], [2.29, 6.31, 10.59], [12.69, 10.51, 12.64], [1.55, 6.73, 6.56], [5.76, 8.62, 6.8], [3.41, 3.66, 9.06], [4.78, 13.63, 1.32], [11.36, 9.41, 6.55], [14.65, 14.34, 4.75]], "Se": [[14.37, 2.42, 2.55], [12.12, 13.68, 4.04], [13.85, 9.51, 0.32], [13.33, 6.2, 11.31], [8.22, 2.75, 6.93], [1.15, 1.64, 6.13], [10.16, 4.71, 1.96], [8.42, 6.36, 11.34]], "Si": [[3.42, 2.12, 5.62], [10.37, 8.74, 1.03], [2.85, 8.07, 0.21], [10.18, 11.8, 9.47], [8.74, 3.34, 12.89], [8.21, 8.0, 9.72], [14.32, 2.84, 4.73], [11.95, 3.51, 10.52], [13.03, 11.06, 1.76], [0.74, 5.28, 14.03], [8.22, 5.71, 1.69], [14.29, 3.22, 10.37], [6.5, 0.3, 13.08], [13.74, 13.27, 1.13], [0.52, 10.3, 7.74], [7.74, 3.07, 10.74], [9.89, 13.19, 6.45], [2.82, 9.97, 8.22], [9.22, 3.13, 8.88], [11.03, 3.89, 12.67], [10.57, 0.37, 5.1], [12.0, 6.0, 13.13]], "Te": [[5.05, 0.79, 7.06], [13.28, 5.5, 0.58], [3.86, 4.47, 6.35], [14.35, 12.89, 13.4], [10.04, 7.34, 5.12], [14.55, 0.78, 9.55], [6.77, 5.16, 3.76], [2.84, 11.13, 10.53], [8.74, 1.24, 3.65], [7.51, 13.41, 1.54], [11.96, 12.31, 7.66], [2.89, 7.5, 4.18], [2.65, 12.08, 2.01], [5.73, 11.45, 10.39], [0.54, 11.74, 5.64], [4.49, 11.05, 6.63], [4.46, 1.25, 14.28], [14.36, 11.21, 9.99], [7.82, 7.0, 7.45], [6.8, 11.93, 3.85], [11.82, 7.65, 2.9], [8.31, 13.17, 8.41], [13.89, 8.21, 7.38], [6.42, 0.9, 10.63], [11.72, 0.09, 1.62], [3.77, 4.25, 11.81], [2.1, 4.45, 1.36], [8.71, 1.09, 14.05], [4.22, 6.09, 0.76], [12.31, 2.04, 13.84], [0.79, 4.71, 8.78], [10.88, 1.31, 9.65], [6.15, 5.04, 10.38], [10.48, 12.14, 11.89], [6.58, 9.0, 11.36], [14.28, 5.35, 4.98], [9.24, 11.19, 4.98], [10.88, 5.1, 8.85], [10.4, 9.22, 9.26], [6.6, 12.47, 13.45], [1.08, 14.52, 2.17], [3.51, 13.59, 8.45], [1.13, 8.52, 2.05], [4.14, 1.21, 3.37], [2.63, 0.93, 10.22], [1.02, 3.15, 12.58], [11.99, 2.4, 5.93], [2.51, 11.45, 13.91], [10.82, 8.25, 13.21], [1.33, 7.53, 12.9], [5.63, 7.76, 4.09], [10.55, 11.25, 1.13], [7.95, 8.25, 1.46], [5.69, 2.94, 1.52], [7.07, 4.83, 14.16], [13.19, 9.97, 4.12], [3.51, 7.59, 8.43], [4.67, 9.73, 14.5]]}}, "density": {"method": "The volume that VASP's r²SCAN+rVV10 gave after the learned potential's quench.", "known_error": "It was about 4% under the measured density in 32 chalcogenide glasses and films.", "g_per_cm3": 5.46}, "thermal_conductivity": {"method": "Calculated by the harmonic theory of Allen and Feldman, in r²SCAN+rVV10 without spin, by our plane-wave PAW DFT code. That relaxed the cell's atoms again at its volume, to 0.003 eV/Å, and found its force constants by perturbation theory, at 420 eV and Γ. They were interpolated to 4×4×4 wavevectors. The long-ranged forces of the Born charges are left out in this cell, where the filled and empty levels at that k-point, which may be a defect's, lie within 0.5 eV, and the levels there are smeared by 0.05 eV. A mode's diffusivity sums its couplings to the others by the heat flux, and we gave that sum's delta function a Gaussian's standard deviation of 0.31 meV, which is four spacings of the lower half of the modes. The modes have Bose–Einstein statistics, and the structure is frozen at every temperature. Anharmonicity, the long free paths of sound waves, any electrons' heat and a film's interfaces are left out.", "known_error": "It usually reads low, and it failed its check on changes. For about 35 chalcogenide glasses and films at room temperature, it gave a median of about 0.75 of the measured value, and 0.6 to 1.15 for eight in ten. Most bulk selenides read about 0.7, as did Ge₂Sb₂Te₅, the best-measured film, while one laboratory's films and two Te-rich glasses mostly read high. It followed the changes among bulk Ge–Ga–Se glasses, but among like tellurides it did worse than assuming none. Other temperatures are unchecked, and many such glasses soften or crystallise below 600 K.", "at_300_k_w_per_m_k": 0.15, "along_x_y_and_z_at_300_k_w_per_m_k": [0.154, 0.143, 0.152], "by_temperature_w_per_m_k": {"100 K": 0.139, "150 K": 0.145, "200 K": 0.148, "250 K": 0.149, "300 K": 0.15, "400 K": 0.15, "500 K": 0.151, "600 K": 0.151}}, "run_times": ["r²SCAN+rVV10 relaxation, perturbation theory and Allen–Feldman sums in our DFT code (104 atoms): 3,491 s on 16 vCPUs (AMD EPYC)."]}